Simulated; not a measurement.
{"formula": "Ti6Ni16Si7", "space_group": "Fm-3m", "property": "dilute substitutional solute", "of": {"solute": "As"}, "method": {"name": "r²SCAN supercell, relaxed in a fixed cell and corrected for its strain", "program": "dft", "known_error": "In pure non-magnetic metals, plain r²SCAN missed 22 measured heats of solution by 0.13 eV on average and up to 0.5, 32 changes of volume by 0.6 Å³ and up to 3.8, with transition metals' the worst, and 18 bindings with a vacancy by 0.07 eV and up to 0.2, and all three heats at saturation were 0.3 to 0.7 eV too high; no compound was checked."}, "notes": ["One atom of As took the place of one of Si or Ti or Ni in a supercell of 116 atoms that repeats every 11.1 Å, and the atoms were relaxed in the fixed cell. Each of five unlike sites was calculated.", "An element's sites are numbered in the order in which the structure lists them."], "structure": {"cell": {"a": 11.086}, "sites": [["Ti", "24e", 0.2978, 0, 0], ["Ni", "32f", 0.1178, 0.1178, 0.1178], ["Ni", "32f", 0.3339, 0.3339, 0.3339], ["Si", "4a", 0, 0, 0], ["Si", "24d", 0, 0.25, 0.25]], "relaxed_in": "r²SCAN", "starting_structure": "a calculated one from the Materials Project"}, "values": {"replaces": "Si", "site": ["Si", "24d", 0, 0.25, 0.25], "heat_of_solution_from_its_element_eV": -0.66, "chemical_potential_of_the_replaced_atom_for_that_heat_from_its_element_eV": -1.51, "heat_of_solution_at_saturation_eV": 0.24, "change_of_volume_Å3_per_solute_atom": 2.6}, "ground_state": {"method": "r²SCAN", "program": "dft", "energy_above_hull_meV_per_atom": 0, "magnetic_order": "none"}, "notes_on_the_results": {"notes": ["Its heat of solution on Si2 is −0.66 eV, counted from black As (space group Cmce, not its usual form), so dissolving it gives off heat. That is for the growth of the host that favours the solute most, with a chemical potential, counted from the element at 0 K, of −1.51 eV for Si, in equilibrium with solid TiNi₃ from the Materials Project and solid TiNiSi from the Materials Project. The heat would be −0.65 eV on Si1, −0.17 eV on Ti, 0.99 eV on Ni2 and 1.39 eV on Ni1, in the growth that favours each. So those differences needn't be site preferences. The As prefers the site of Si2 to that of Ti by 1.37 eV where the host is grown poorest in Si, the site of Si2 to that of Ti by 0.24 eV where it is poorest in Ti, and the site of Ti to that of Si2 by 0.11 eV where it is poorest in Ni. At saturation the heat on Si2 is 0.24 eV, with chemical potentials, counted from the elements at 0 K, of −0.83 eV for As and −1.43 eV for Si, in equilibrium with solid TiNi₃ from the Materials Project, solid TiNiAs from the Materials Project and solid Ni₃Si from the Materials Project. The higher the heat at saturation, the less dissolves.", "With the As on Si2, relaxing moves the nearest atoms: 8 Ni by 0.04 Å outwards. The As stays on the site, and as nearest neighbours has 8 Ni at 2.29 to 2.50 Å. By the cell's stress and the host's bulk modulus, each atom of As would swell the crystal by 2.6 Å³, or 22% of a mean atom's volume. This state has no moments, and no run started with one on the solute.", "On Si1 the As would change the volume by +2.7 Å³, and has 8 Ni at 2.28 Å. On Ti it would change the volume by +3.4 Å³, ends 1.36 Å off the site, and has 4 Ti at 2.58 Å and 4 Ni at 2.65 Å. On Ni2 it would change the volume by +6.1 Å³, and has 3 Si at 2.46 Å, 6 Ni at 2.48 to 2.53 Å and 3 Ti at 2.74 Å. On Ni1 it would change the volume by +6.0 Å³, and has 6 Ni at 2.47 to 2.59 Å, 4 Si at 2.50 to 2.62 Å and 3 Ti at 2.79 Å.", "No site between the atoms was calculated. Each cell was relaxed again after the As had been pushed 0.3 Å off its place, so that no symmetry could hold it. That gained no more than 0.02 eV. A lower form may still have been missed. Zero-point motion and the entropy of vibrations are left out."]}, "run_times": {"this_property": ["Choice of a supercell, 2 runs: 1 to 2 s each on 16 vCPUs (AMD EPYC).", "r²SCAN single point (29 atoms, 432 k-points): 45 s on 4 vCPUs (Intel Xeon Platinum 8375C).", "r²SCAN single point, 12 runs: from 12 s (29 atoms, 432 k-points) to 5.1 min (116 atoms, 108 k-points) on 16 vCPUs, summing to 30 min.", "r²SCAN relaxation in a fixed cell, 15 runs (116 atoms, 3×3×3 k-mesh): from 41 s (4 steps) to 13 min (7 steps) on 16 vCPUs (Intel Xeon), summing to 70 min.", "Together these used 27 vCPU-hours.", "Its runs, timed or not, include those on the perfect crystal, but not any shared ones behind its elements' energies and its competing phases."]}}